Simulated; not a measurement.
{"formula": "EuBiW2O9", "space_group": "Pnma", "property": "a calculation that gave no result", "of": "relaxed structure and ground state", "method": {"name": "PBE", "program": "VASP 6.6.1", "in_general": "The crystal is relaxed with density functional theory in VASP, a plane-wave PAW code, using PBE, a GGA functional, with spin. DFT starts from a learned potential's guess (PET-MAD or PET-OMat) where that lies near the starting structure, and from the starting structure too where the guess goes far. A few collinear magnetic orders are tried wherever a moment survives, and the relaxation keeps the starting symmetry unless such an order lowers it. All this is at 0 K, for perfectly ordered crystals, without zero-point energy, spin–orbit coupling, a Hubbard U or long-range dispersion forces. VASP gives the energies, forces and stresses, and our own optimiser moves the atoms and the cell, with the stress corrected for the finite cutoff."}, "notes": ["Its times may leave out other runs that it had begun."], "structure": {"relaxed_in": null, "starting_structure": "a measured one from the Crystallography Open Database", "before_relaxation": {"space_group": "Pnma", "cell": {"a": 32.295, "b": 5.652, "c": 3.985}, "sites": [["Eu", "4c", 0.1667, 0.25, 0.2364], ["Bi", "4c", 0.0276, 0.25, 0.794], ["W", "4c", 0.294, 0.25, 0.3002], ["W", "4c", 0.422, 0.25, 0.7976], ["O", "4c", 0.2414, 0.25, 0.226], ["O", "4c", 0.2984, 0.25, 0.742], ["O", "4c", 0.4269, 0.25, 0.243], ["O", "8d", 0.0281, 0.5237, 0.2357], ["O", "8d", 0.1114, 0.5047, 0.2329], ["O", "8d", 0.1788, 0.0254, 0.7294]]}}, "notes_on_the_results": {"notes": ["It was stopped before it finished."]}, "run_times": {"this_calculation": ["The learned potential PET-OMat, first guess at the structure, which DFT may not use (52 atoms): 15 s on 4 vCPUs (AMD EPYC).", "VASP, PBE single point, 2 runs (52 atoms, 18 k-points, spin-polarised, light settings): 60 min to 1.7 h each on 32 vCPUs (AMD EPYC).", "The learned potential PET-OMat, finite-difference Hessian to precondition DFT's relaxation, 2 runs (52 atoms): 16 s each on 4 vCPUs (AMD EPYC).", "VASP, PBE relaxation, unfinished, 2 runs (52 atoms, spin-polarised): 10 h (36 k-points) and 10 h (20 k-points) on 32 vCPUs (AMD EPYC).", "Together these used 728 vCPU-hours."]}}